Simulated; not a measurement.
{"material": "amorphous Si₈₉C₁₁ at 2.490 g/cm³", "family": "covalent amorphous films", "design": {"base": "Si", "second": "C", "second_percent": 11, "third": null, "third_percent": 0, "fourth": null, "fourth_percent": 0, "packing": 105}, "nominal_atomic_percent": {"C": 11.0, "Si": 89.0}, "method": "One cell of this glass, which learned potentials quenched from the melt and DFT then relaxed. One cell's values scatter about the glass's. Springs hindered gas molecules from forming while it was hot, and where there is Si they also hinder any O from bonding to C or H. The density is an input. So fast a quench leaves far more dangling bonds than a real film has, and the composition may really crystallise or unmix. VASP then calculated the cells in r²SCAN+rVV10 at one k-point, without spin. A cell counts as relaxed if no force is over 0.15 eV/Å. A learned potential proposes how the ions follow a strain or a field, and directions in which it slides are pinned. That can leave one cell's modulus a fifth too high. The moduli are Voigt's averages, an upper bound. Neighbours are counted within 0.4 Å of the sum of their covalent radii but not across four-membered rings, and their means are over the atoms other than hydrogen. The mean bond length averages each kind of bond's median, and leaves out bonds to hydrogen. The formation energy is from the elements' crystals and molecules, whose runs had their own cutoff and k-meshes, with no correction. The electrons' responses are plain r²SCAN's. The spectrum is of independent electrons on a finer mesh, with the empty bands raised by HSE06's shift. The index is at 633 nm, from ε∞ in a finite field, with that spectrum's dispersion. A defect's absorption can pull a cell's index below √ε∞.", "check_against_measurements": {"summary": "Against measurements on deposited films, at their measured densities, this method's mean error, and its root-mean-square error in a change, were: Young's modulus 15% high and 31% (9 cases, and 4 with no value); index 31% high and 76% (10 cases, and 7 with no value); dielectric constant κ 4% low and 23% (13 cases, and 1 with no value). Over amorphous materials of all sorts, they were 1% high and 2% for 50 bond lengths, and 1% high and 13% for 53 coordination numbers. The index did no better than predicting no change. No formation energy or thermal conductivity was compared.", "properties": {"Young's modulus": {"bar": "missed, with an error in a change of 31%, against a bar of 22% and 143% for predicting no change", "least_change_taken_as_resolved": "37%"}, "dielectric constant κ": {"bar": "missed, with an error in a change of 23%, against a bar of 15% and 40% for predicting no change", "least_change_taken_as_resolved": "27%"}, "mean bond length": {"bar": "missed, with an error in a change of 2.7% among films, against a bar of 2% and 22% for predicting no change", "least_change_taken_as_resolved": "4%"}, "mean coordination number": {"bar": "missed, with an error in a change of 13% (15% among films), against a bar of 10% and 69% for predicting no change", "least_change_taken_as_resolved": "17%"}}, "failed": {"refractive index": "an error in a change of 76%, against a bar of 3.5% and 18% for predicting no change"}}, "atoms_in_the_cell": {"C": 11, "Si": 89}, "density_g_per_cm3": 2.49, "youngs_modulus_gpa": 130.101, "mean_coordination": 3.96, "mean_bond_length_angstrom": 2.277, "formation_energy_ev_per_atom": 0.283, "pressure_gpa": -1.226, "bulk_modulus_gpa": 80.179, "shear_modulus_gpa": 52.905, "hse06_gap_between_levels_at_gamma_ev": 0.152, "failures": ["It gave no response to a field. Its gap in r²SCAN is under 0.25 eV, which is too narrow for a finite field."], "structure_from_the_learned_potential": {"cubic_cell_side_angstrom": 12.062, "positions_angstrom": {"C": [[11.052, 6.064, 9.779], [10.62, 10.762, 0.14], [8.288, 8.715, 11.386], [11.012, 7.641, 0.331], [1.298, 5.624, 11.685], [1.99, 8.22, 1.07], [0.084, 7.614, 7.243], [10.282, 8.988, 9.565], [1.503, 4.829, 8.565], [1.061, 8.384, 10.222], [11.722, 3.188, 10.945]], "Si": [[0.418, 0.998, 1.897], [6.203, 1.799, 6.725], [0.812, 7.45, 11.91], [1.741, 6.578, 7.626], [10.441, 3.94, 2.324], [3.284, 4.644, 9.194], [4.843, 9.305, 11.827], [11.146, 6.599, 5.905], [5.91, 7.971, 3.122], [3.895, 5.056, 4.659], [10.266, 1.588, 2.162], [8.432, 8.589, 9.465], [7.73, 4.404, 5.424], [7.132, 10.019, 11.954], [2.691, 0.337, 7.347], [1.384, 10.243, 10.602], [4.699, 1.084, 8.265], [1.895, 10.081, 0.846], [3.978, 6.649, 2.927], [3.602, 11.09, 10.761], [5.636, 11.513, 9.568], [0.156, 6.811, 3.753], [10.262, 10.708, 8.848], [11.481, 11.602, 10.705], [6.609, 4.017, 7.367], [11.235, 1.71, 9.879], [2.654, 9.97, 7.418], [1.035, 2.413, 0.047], [3.68, 7.428, 0.685], [6.599, 1.414, 0.901], [10.147, 6.186, 11.446], [7.896, 6.912, 11.648], [1.606, 4.432, 1.118], [7.184, 6.529, 1.783], [0.381, 4.854, 10.192], [9.35, 2.756, 5.773], [7.497, 8.322, 4.787], [6.261, 3.956, 10.642], [10.222, 3.94, 0.0], [7.824, 10.73, 2.196], [6.112, 4.517, 1.887], [7.465, 0.188, 11.102], [11.904, 10.811, 1.593], [8.802, 6.472, 5.271], [2.985, 9.86, 3.932], [6.388, 6.211, 9.911], [8.081, 3.712, 9.189], [2.61, 8.192, 9.104], [9.197, 9.31, 3.46], [6.505, 9.816, 6.275], [0.918, 3.601, 7.182], [7.126, 0.717, 3.153], [9.143, 5.878, 2.923], [2.035, 7.966, 2.949], [9.783, 5.256, 8.625], [0.61, 9.356, 6.463], [5.363, 1.596, 4.544], [10.071, 11.07, 4.927], [4.202, 9.146, 5.864], [7.628, 3.454, 0.406], [5.871, 3.867, 4.101], [4.335, 2.693, 9.881], [10.129, 9.077, 11.509], [8.0, 6.697, 8.13], [3.072, 1.338, 11.34], [11.613, 7.782, 9.104], [2.992, 1.386, 5.143], [0.277, 10.304, 4.134], [8.874, 1.521, 9.511], [4.986, 5.62, 7.948], [0.527, 4.52, 3.219], [10.861, 4.357, 6.691], [9.248, 11.957, 0.691], [1.761, 0.085, 3.689], [3.196, 5.546, 11.372], [9.284, 1.071, 4.142], [4.253, 1.632, 1.241], [11.473, 11.378, 6.944], [2.013, 3.609, 4.997], [3.754, 6.755, 6.297], [4.93, 8.074, 9.748], [8.71, 10.948, 6.92], [5.496, 10.01, 1.999], [3.949, 4.052, 1.105], [8.38, 1.173, 7.269], [0.567, 1.297, 7.886], [3.486, 11.394, 2.122], [6.426, 9.516, 8.585], [10.565, 7.61, 2.24]]}}, "structure_relaxed_by_dft": {"cubic_cell_side_angstrom": 12.062, "positions_angstrom": {"C": [[11.003, 5.988, 9.777], [10.6, 10.822, 11.885], [8.25, 8.76, 11.253], [10.972, 7.657, 0.264], [1.285, 5.598, 11.707], [1.905, 8.157, 1.108], [0.138, 7.544, 7.28], [10.264, 8.911, 9.44], [1.598, 4.897, 8.619], [1.07, 8.363, 10.241], [11.72, 3.151, 11.004]], "Si": [[0.333, 0.889, 1.871], [6.19, 1.655, 6.657], [0.78, 7.419, 11.9], [1.816, 6.603, 7.669], [10.387, 3.898, 2.388], [3.414, 4.746, 9.229], [4.831, 9.461, 11.882], [11.148, 6.609, 5.922], [5.749, 7.891, 3.234], [3.952, 5.022, 4.713], [10.214, 1.561, 2.234], [8.378, 8.666, 9.327], [7.873, 4.304, 5.393], [7.162, 10.078, 11.913], [2.637, 0.373, 7.353], [1.438, 10.229, 10.716], [4.635, 1.198, 8.25], [1.674, 10.009, 0.996], [3.976, 6.302, 2.706], [3.606, 11.197, 10.828], [5.548, 11.594, 9.495], [0.067, 6.792, 3.755], [10.908, 10.413, 8.481], [11.6, 11.553, 10.457], [6.714, 3.846, 7.296], [11.248, 1.695, 9.875], [2.629, 9.996, 7.487], [1.034, 2.367, 0.121], [3.639, 7.535, 0.627], [6.588, 1.438, 0.893], [10.107, 6.166, 11.45], [7.89, 6.986, 11.679], [1.576, 4.422, 1.147], [7.176, 6.628, 1.81], [0.389, 4.827, 10.207], [9.545, 2.525, 5.827], [7.394, 8.306, 4.859], [6.324, 3.944, 10.668], [10.244, 3.943, 0.06], [7.784, 10.632, 2.082], [6.235, 4.55, 1.888], [7.284, 0.221, 11.03], [11.556, 10.776, 1.51], [8.805, 6.457, 5.197], [3.462, 9.212, 3.804], [6.309, 6.251, 10.133], [8.083, 3.596, 9.203], [2.665, 8.232, 9.152], [9.032, 9.144, 3.314], [6.31, 9.977, 6.128], [0.972, 3.724, 7.247], [7.014, 0.593, 3.083], [9.156, 5.906, 2.876], [2.039, 7.627, 2.91], [9.674, 5.224, 8.626], [0.445, 9.473, 6.931], [5.309, 1.575, 4.457], [9.994, 10.816, 4.581], [4.166, 9.016, 5.988], [7.697, 3.43, 0.419], [5.951, 3.858, 4.099], [4.345, 2.748, 9.948], [10.106, 9.091, 11.352], [7.788, 6.681, 8.157], [3.14, 1.423, 11.501], [11.603, 7.679, 9.119], [2.954, 1.408, 5.12], [0.185, 10.943, 5.025], [8.859, 1.429, 9.548], [5.296, 5.615, 7.877], [0.489, 4.5, 3.241], [10.852, 4.375, 6.721], [9.319, 11.9, 0.718], [1.706, 0.1, 3.673], [3.208, 5.617, 11.391], [9.137, 0.89, 4.105], [4.258, 1.745, 1.483], [11.271, 0.61, 6.329], [2.014, 3.644, 5.043], [3.807, 6.669, 6.361], [4.995, 8.21, 9.801], [9.447, 11.137, 6.849], [5.405, 9.975, 2.128], [3.968, 4.245, 1.18], [8.36, 1.053, 7.292], [0.622, 1.522, 7.948], [3.33, 11.175, 2.28], [6.425, 9.676, 8.455], [10.555, 7.648, 2.162]]}}, "run_times": ["melt and quenches on learned NEPs in LAMMPS, and an anneal on PET-MAD-S 1.6, 6 runs (100 atoms): 2,703 to 3,887 s each on 4 vCPUs (AMD EPYC, Intel Xeon).", "r²SCAN+rVV10 relaxation in VASP, 6 runs (100 atoms): 352 to 1,678 s each on 16 vCPUs (AMD EPYC, Intel Xeon).", "r²SCAN response to a field in VASP, 2 runs (100 atoms): 1,464 to 2,210 s each on 16 vCPUs (AMD EPYC, Intel Xeon).", "r²SCAN+rVV10 force constants in VASP, 2 runs (100 atoms): 431 to 1,082 s each on 16 vCPUs (AMD EPYC).", "r²SCAN+rVV10 elastic constants in VASP, 6 runs (100 atoms): 597 to 1,738 s each on 16 vCPUs (AMD EPYC).", "HSE06 levels in VASP, 4 runs (100 atoms): 67 to 183 s each on 16 vCPUs (AMD EPYC).", "r²SCAN optical spectrum in VASP, 4 runs (100 atoms): 329 to 742 s each on 16 vCPUs (AMD EPYC, Intel Xeon).", "r²SCAN response to a field in VASP, with no result, 2 runs: 83 to 98 s each on 16 vCPUs (AMD EPYC)."]}